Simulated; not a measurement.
{"formula": "BaCa4Pd2", "space_group": "Ima2", "property": "relaxed structure and formation energy", "method": {"name": "r²SCAN", "program": "dft", "known_error": "On alloys and other crystals with few anions or none in our tests, it missed measured formation enthalpies by 0.05 eV per atom and volumes by 1.5% on average. Its competing phases and elements may have used any of our builds. Put on one zero, their energies agreed within 0.13 meV per atom in nine of ten, but about one magnetic run in fifty ended in another state."}, "notes": ["A learned potential took the relaxation's first steps, and DFT finished it. No distortion of lower symmetry was looked for, except any that an order of spins or orbitals brings, so the crystal may be unstable against one.", "The hull is built from a list of measured and predicted phases of these elements, in the same method. Most of those were relaxed by a learned potential and then loosely by DFT, which in a few left the potential's cell as it was.", "In our tests the cohesive energies of 22 transition metals missed by 0.4 eV per atom on average, and a compound carries its elements' errors in proportion.", "The states at the Fermi level are averaged over about 0.1 eV.", "A label such as Ca1 counts that element's sites, in the structure's order.", "The formation energy is relative to bcc Ba, fcc Ca and fcc Pd (ferromagnetic in r²SCAN, unlike the real metal; the moments lower that metal by about 10 meV per Pd atom).", "Our list of phases has no other structure of this formula, so none was compared."], "structure": {"cell": {"a": 8.233, "b": 17.03, "c": 6.879}, "sites": [["Ba", "4b", 0.25, 0.1141, 0], ["Ca", "4b", 0.25, 0.5044, 0.0091], ["Ca", "4b", 0.25, 0.613, 0.5216], ["Ca", "8c", 0.0093, 0.6818, 0.9686], ["Pd", "4a", 0, 0, 0.2267], ["Pd", "4b", 0.25, 0.7385, 0.2342]], "relaxed_in": "r²SCAN", "before_relaxation": {"source": "a calculated one from the Alexandria database", "space_group": "Ima2", "cell": {"a": 8.29, "b": 16.896, "c": 6.889}, "sites": [["Ba", "4b", 0.25, 0.1169, 0], ["Ca", "4b", 0.25, 0.5048, 0.0177], ["Ca", "4b", 0.25, 0.612, 0.5276], ["Ca", "8c", 0.0076, 0.6809, 0.9656], ["Pd", "4a", 0, 0, 0.2334], ["Pd", "4b", 0.25, 0.7358, 0.2338]]}}, "values": {"formation_energy_eV_per_atom": -0.385, "energy_above_hull_meV_per_atom": 83, "cohesive_energy_eV_per_atom": 3.04, "band_gap_eV": 0.0, "states_at_fermi_level_per_eV_per_atom": 0.66, "unenhanced_sommerfeld_coefficient_mJ_per_K2_per_mol_of_atoms": 1.55, "density_g_per_cm3": 3.52, "volume_Å3_per_atom": 34.44, "magnetic_order": "none", "dimensions_of_bonding": 3, "is_polar": true, "nearest_neighbours_Å": {"Ca–Pd": 2.83, "Ba–Pd": 3.23}, "neighbours": {"Ba": "2 Pd at 3.23 Å (79° apart) and 9 Ca at 3.87 to 4.12 Å", "Ca1": "2 Pd at 2.83 Å (93° apart), 5 Ca (2 at 3.62 and 3 at 3.83 Å) and 2 Ba at 3.93 and 4.04 Å [1 more Ca at 3.98 Å]", "Ca2": "4 Pd (1 at 2.91, 1 at 2.92 and 2 at 3.15 Å), 6 Ca at 3.83 to 4.03 Å and 3 Ba (1 at 3.87 and 2 at 4.12 Å)", "Ca3": "3 Pd (1 at 2.86, 1 at 2.89 and 1 at 3.52 Å, the nearest two 74° apart), 8 Ca at 3.62 to 4.27 Å and 2 Ba at 4.03 and 4.09 Å", "Pd1": "6 Ca (2 at 2.83, 2 at 3.15 and 2 at 3.52 Å) and 2 Ba at 3.23 Å", "Pd2": "6 Ca at 2.86 to 2.92 Å [octahedron, angles 83 to 101°]"}, "shortest_distances_of_other_pairs_Å": {"Pd–Pd": 3.46}, "lowest_mixture_of_other_formulas": [{"formula": "Ca7Pd3", "space_group": "Pnma", "share_of_atoms": 0.816, "formation_energy_eV_per_atom": -0.503, "structure_is_by_analogy": true}, {"formula": "Ba10Pd3", "space_group": "C2", "share_of_atoms": 0.133, "formation_energy_eV_per_atom": -0.328, "structure_is_from": "our own calculations"}, {"formula": "Ba4Pd", "space_group": "P2/m", "share_of_atoms": 0.051, "formation_energy_eV_per_atom": -0.285, "structure_is_from": "OQMD"}], "energy_above_that_mixture_meV_per_atom": 83}, "notes_on_the_results": {"notes": ["No moments survive from a start with parallel spins."]}, "run_times": {"relaxation_and_ground_state": ["The learned potential PET-MAD, first guess at the structure, which DFT may not use (14 atoms): 37 s on 4 vCPUs (AMD EPYC).", "r²SCAN single point, 2 runs (14 atoms): 38 s (75 k-points, light settings) and 1.9 min (24 k-points, spin-polarised) on 4 vCPUs (Intel Xeon).", "r²SCAN single point, 2 runs (14 atoms): 65 s (75 k-points, spin-polarised, light settings) and 71 s (200 k-points) on 16 vCPUs (Intel Xeon).", "r²SCAN relaxation (14 atoms, 96 k-points, 5 steps): 19 s on 16 vCPUs (Intel Xeon).", "r²SCAN single point with band energies (14 atoms, 96 k-points, bands at 95 k-points): 60 s on 16 vCPUs (Intel Xeon).", "Together these used 70 vCPU-minutes."]}}